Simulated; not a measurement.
{"formula": "K3Np3SnS8", "space_group": "R-3m", "property": "relaxed structure and formation energy", "method": {"name": "r²SCAN+rVV10", "program": "dft", "known_error": "On compounds of Pa to Cm in our tests, with or without rVV10, it missed over 50 measured formation enthalpies by 0.07 to 0.08 eV per atom and 147 volumes by 2.2% on average."}, "notes": ["A learned potential took the relaxation's first steps, and DFT finished it. No distortion of lower symmetry was looked for, except any that an order of spins or orbitals brings, so the crystal may be unstable against one.", "The values with spin–orbit coupling rest on a further run, with no atom moved and the spins started along c. All the others leave it out. With Pa to Cm we haven't tested the coupling's effect on the formation energy against measurement, and it can differ much between functionals and between programs.", "The hull is built from a list of measured and predicted phases of these elements, in the same method. Most of those were relaxed by a learned potential and then loosely by DFT, which in a few left the potential's cell as it was.", "In our tests the cohesive energies of Th to Cm missed by up to 1 eV per atom.", "The states at the Fermi level are averaged over about 0.1 eV.", "A label such as S1 counts that element's sites, in the structure's order.", "The formation energy is relative to bcc K, α-Np, grey Sn and orthorhombic S₈.", "Our list of phases has no other structure of this formula, so none was compared.", "A partly filled 5f shell has several states in r²SCAN, and a calculation can end in one that is up to 0.1 eV per atom above the lowest, with another gap and another ranking of the magnetic orders.", "The moments on neptunium are the spins alone, without the orbital moment, which opposes the spin and is usually as large or larger. The real moments on neptunium, and their order, may be quite different, or they may vanish.", "Neptunium has no stable isotope, so this crystal is radioactive.", "r²SCAN+rVV10 can give a metal moments that are too large, or that the real one lacks, and can choose the wrong order."], "caution": "Some of these results are doubtful; see the notes after them.", "values": {"formation_energy_eV_per_atom": -1.645, "energy_above_hull_meV_per_atom": 38, "cohesive_energy_eV_per_atom": 4.68, "band_gap_eV": 0.0, "states_at_fermi_level_per_eV_per_atom": 0.32, "unenhanced_sommerfeld_coefficient_mJ_per_K2_per_mol_of_atoms": 0.76, "density_g_per_cm3": 4.78, "volume_Å3_per_atom": 27.9, "magnetic_order": "ferromagnetic", "kind_of_order_is_decided_in_this_method": false, "net_moment_μB_per_formula_unit": 11.27, "formation_energy_with_spin_orbit_eV_per_atom": -1.607, "band_gap_with_spin_orbit_eV": 0.0, "states_at_fermi_level_with_spin_orbit_per_eV_per_atom": 0.42, "dimensions_of_bonding": 3, "is_polar": false, "nearest_neighbours_Å": {"Sn–S": 2.68, "Np–S": 2.79, "K–S": 3.18}, "neighbours": {"K": "6 S (2 at 3.18 and 4 at 3.20 Å) [KS₆ octahedron, angles 75 to 105°]", "Np": "6 S at 2.79 Å [NpS₆ octahedron, angles 82 to 98°]", "Sn": "6 S at 2.68 Å [SnS₆ octahedron, angles 86 to 94°]", "S1": "3 Np at 2.79 Å and 3 K at 3.18 Å", "S2": "1 Sn at 2.68 Å, 2 Np at 2.79 Å and 2 K at 3.20 Å"}, "lowest_mixture_of_other_formulas": [{"formula": "K2NpS3", "space_group": "C2/m", "share_of_atoms": 0.6, "formation_energy_eV_per_atom": -1.769, "structure_is_from": "Alexandria"}, {"formula": "Np3S5", "space_group": "Pnma", "share_of_atoms": 0.267, "formation_energy_eV_per_atom": -2.07, "structure_is_from": "the Materials Project"}, {"formula": "SnS", "space_group": "Pnma", "share_of_atoms": 0.133, "formation_energy_eV_per_atom": -0.522, "structure_is_from": "the Materials Project"}], "energy_above_that_mixture_meV_per_atom": 38}, "structure": {"cell": {"a": 8.13, "c": 21.927}, "sites": [["K", "9d", 0.5, 0, 0.5], ["Np", "9e", 0.5, 0, 0], ["Sn", "3a", 0, 0, 0], ["S", "6c", 0, 0, 0.2647], ["S", "18h", 0.173, 0.827, 0.6012]], "relaxed_in": "r²SCAN+rVV10", "before_relaxation": {"source": "a calculated one from the Alexandria database", "space_group": "R-3m", "cell": {"a": 8.188, "c": 21.952}, "sites": [["K", "9d", 0.5, 0, 0.5], ["Np", "9e", 0.5, 0, 0], ["Sn", "3a", 0, 0, 0], ["S", "6c", 0, 0, 0.2669], ["S", "18h", 0.1581, 0.8419, 0.6017]]}}, "notes_on_the_results": {"notes": ["Another state ties with parallel spins, which are shown by convention.", "Through its 6 S, Np shares edges with 4 Np and 2 Sn. Through its 6 S, Sn shares edges with 6 Np. That count leaves out K.", "The magnetic order is undecided, since the lowest states are too close to rank with confidence.", "Its Fermi level lies about 0.7 eV below a gap of about 0.5 eV, with 2 holes between them for every 15 atoms. r²SCAN puts the filled 5f levels of neptunium too high and the empty ones too low, which can close a gap, and then makes its magnetic order unreliable."]}, "run_times": {"relaxation_and_ground_state": ["The learned potential PET-OMat, first guess at the structure, which DFT may not use (15 atoms): 8 s on 4 vCPUs (AMD EPYC).", "r²SCAN+rVV10 single point (15 atoms, 3×3×3 k-mesh, spin-polarised): 2.7 min on 4 vCPUs (Intel Xeon).", "r²SCAN+rVV10 single point, 10 runs (spin-polarised): from 41 s (15 atoms, 128 k-points, light settings) to 20 min (30 atoms, 64 k-points, light settings) on 16 vCPUs (Intel Xeon), summing to 41 min.", "r²SCAN+rVV10 single point (60 atoms, 64 k-points, spin-polarised, light settings): 40 min on 32 vCPUs (Intel Xeon).", "r²SCAN+rVV10 relaxation (15 atoms, 100 k-points, spin-polarised, 8 steps): 5.6 min on 16 vCPUs (Intel Xeon).", "r²SCAN+rVV10 single point, with its SCF unconverged (60 atoms, 64 k-points, spin-polarised, light settings): 26 min on 16 vCPUs (Intel Xeon).", "r²SCAN+rVV10 single point with band energies (15 atoms, 6×6×6 k-mesh, bands at 65 k-points, spin-polarised): 3.0 min on 16 vCPUs (Intel Xeon).", "r²SCAN+rVV10 single point with density of states (15 atoms, 4×4×4 k-mesh, 8×8×8 k-mesh for the density of states, spin-polarised): 79 s on 16 vCPUs (Intel Xeon).", "r²SCAN+rVV10+SOC single point with density of states (15 atoms, 4×4×4 k-mesh, 8×8×8 k-mesh for the density of states): 6.1 min on 16 vCPUs (Intel Xeon).", "Together these used 44 vCPU-hours."]}}